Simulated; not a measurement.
{"material": "amorphous SiO₂/largely crystalline HfO₂ with an oxide layer of 75% La and 25% Nb", "family": "dipole layers between amorphous silica and largely crystalline hafnia", "design": {"dopant": "Nb", "codopant": "La", "share": 75}, "added_cations_1e14_per_cm2": {"La": 5.44, "Nb": 1.81}, "method": "Learned potentials made this structure. NEP89 quenched the two films, and PET-MAD relaxed them, and then, with every mass set to 25 u, melted the middle of the stack at 5000 K, held it at 3200 K for 4.5 ps, cooled it to 1400 K in 9 ps and then to 100 K, and relaxed it. r²SCAN at 500 eV (PAW, Γ point, dipole correction) then relaxed it for up to 12 steps, towards 0.12 eV/Å. Atoms tagged 0 stayed where the potentials put them, and those tagged 2 moved as one body. The undoped stacks' and crystalline oxides' values were calculated beforehand in the DFT code, with the same PAW files. A threshold shift is the vacuum step of a blank, which is the same stack with a layer of HfO₂, less this stack's.", "check_against_measurements": "This method missed its check: for six elements, differences between mean shifts were 0.32 V off, where 0.25 was allowed and predicting no change gives 0.44. That supports a large change's direction, and not its size. The other quantities are unchecked. No measured shift was compared for Nb.", "limits": "There is no silicon channel, gate metal or fixed charge, and the layer was put at the interface by hand. The potentials have no explicit long-range electrostatics. PET-MAD's energies favour large dipoles more than r²SCAN's do, so it probably exaggerates differences between layers. The slab's free faces can set its gap. The melt's height is fixed by an assumed volume for each oxide, which the added thickness mostly repeats.", "note": "This is one small glass. Its step scatters from glass to glass by 0.6 to 1.2 V, depending on the layer, so only the mean of many is a prediction. A state's shares are as the DFT code divides it among the atoms, and another division would give other shares.", "zero_of_the_shifts": "The blank only adds HfO₂ to HfO₂, which should shift nothing, yet its vacuum step lies 0.26 ± 0.05 V from that of the stack with no layer, for an unknown cause. So the zero of these shifts is unsure by about that much, and those from the blank were mostly more negative than the measured ones.", "threshold_shift_of_all_cells_V": {"mean": -0.548, "standard_error": 0.065, "cells": 128, "mean_from_the_stack_with_no_layer": -0.283}, "r2SCAN": {"vacuum_step_hafnia_less_silica_eV": -1.079, "slab_gap_eV": 3.647, "highest_filled_state_shares": {"O": 0.94, "Si": 0.0, "Hf": 0.06, "La": 0.0, "Nb": 0.0}, "lowest_empty_state_shares": {"O": 0.32, "Si": 0.0, "Hf": 0.1, "La": 0.03, "Nb": 0.54}, "threshold_shift_V": -0.582, "largest_force_left_eV_per_angstrom": 0.22, "dopants": {"La": {"effective_coordination_number": 4.81, "oxygen_bond_angstrom": 2.398, "share_of_its_oxygens_on_Si": 0.64, "share_of_its_oxygens_on_Hf": 0.24}, "Nb": {"effective_coordination_number": 5.13, "oxygen_bond_angstrom": 1.947, "share_of_its_oxygens_on_Si": 0.09, "share_of_its_oxygens_on_Hf": 0.64}}, "Si_O_Si_bridges": 39, "oxygens_on_one_Si": 18, "O_O_bonds": 0}, "structure_from_the_learned_potentials": {"cell_angstrom": [10.5, 10.5, 30.0], "elements": "O O O O O O Si O O O O Si O Si O O O O O O Si Si O O O Si O O Si Si O O Si O O O Si Si O O O Si O Si O Si O O O O O Si Si Si O O Si Si O Si O Si O Si O O O Si O O O Si O Hf Hf O O Hf O Hf Hf O O Hf O O Hf O O O O O Hf Hf Hf O O O O O O Hf O Hf O O O Hf O Hf O Hf Hf Hf O O Hf O O O O O O Hf O O O O O O O O Hf O O O Hf Hf O O Hf Hf O O La O O O La La La O Nb O O Nb La La O O O O O O O O", "tags": "0111001010010010101010111001010000101100101101000110011100100100110111011222112211222222211111112221222212221112211111212111122211211221212221111111111111111111111111", "positions_angstrom": [[5.513, 0.102, 5.784], [9.881, 0.64, 10.097], [1.32, 5.161, 10.747], [5.042, 6.108, 12.859], [1.048, 9.253, 6.548], [4.401, 6.578, 8.672], [4.341, 3.36, 9.898], [0.268, 1.223, 5.743], [4.526, 1.857, 10.531], [9.171, 1.807, 7.729], [7.974, 6.078, 5.615], [2.316, 2.935, 13.194], [6.774, 4.021, 6.593], [9.333, 6.546, 8.356], [7.091, 2.678, 10.906], [2.059, 8.61, 8.861], [10.114, 5.102, 12.981], [5.366, 3.629, 8.675], [9.375, 6.467, 9.956], [2.837, 3.448, 9.234], [5.106, 7.666, 9.615], [8.251, 4.642, 6.393], [4.694, 4.256, 11.204], [5.678, 8.4, 12.679], [5.862, 3.871, 13.799], [6.03, 10.327, 8.798], [4.247, 4.987, 6.63], [6.417, 0.159, 10.324], [10.263, 1.562, 8.881], [5.995, 9.484, 15.643], [8.074, 7.434, 7.802], [4.642, 2.486, 6.376], [9.298, 1.867, 6.109], [9.106, 3.44, 5.671], [5.781, 1.167, 12.72], [2.879, 0.58, 6.283], [6.032, 1.543, 11.151], [3.805, 3.298, 17.22], [4.71, 0.629, 8.257], [7.489, 8.835, 5.688], [1.887, 2.67, 11.617], [4.408, 0.924, 6.667], [9.392, 10.485, 17.01], [4.053, 8.47, 12.337], [7.22, 0.104, 7.744], [9.948, 3.667, 13.68], [5.75, 8.758, 8.561], [9.016, 5.047, 7.783], [2.831, 7.26, 6.727], [3.719, 10.082, 12.48], [5.401, 7.999, 15.741], [1.318, 0.357, 6.663], [1.547, 7.996, 7.454], [1.551, 3.683, 10.283], [4.373, 1.828, 17.51], [2.364, 3.254, 16.587], [7.268, 7.373, 6.368], [4.265, 6.544, 7.05], [4.884, 10.44, 14.866], [5.257, 3.793, 7.062], [1.049, 0.831, 8.2], [4.735, 4.546, 12.832], [5.643, 7.14, 6.408], [7.098, 10.354, 6.132], [3.212, 4.268, 13.338], [4.052, 8.383, 10.653], [0.276, 7.023, 7.736], [4.446, 0.639, 13.491], [5.037, 4.287, 16.687], [0.264, 3.015, 9.502], [8.124, 0.929, 5.471], [6.29, 6.933, 12.218], [0.544, 3.486, 18.699], [0.374, 1.844, 24.098], [0.375, 7.099, 24.097], [5.627, 2.997, 24.52], [2.111, 9.141, 20.952], [1.71, 5.16, 18.834], [9.128, 8.248, 24.521], [9.125, 9.684, 22.993], [0.468, 2.607, 20.457], [4.604, 6.689, 18.942], [2.119, 8.246, 24.523], [7.374, 7.1, 24.102], [7.374, 0.595, 22.512], [3.874, 0.594, 22.51], [2.125, 4.433, 23.0], [5.625, 8.248, 24.529], [9.125, 5.806, 24.47], [1.867, 0.18, 17.357], [10.217, 0.406, 14.653], [3.747, 3.964, 18.816], [5.846, 5.077, 18.563], [9.138, 10.101, 18.937], [7.565, 7.729, 20.663], [9.014, 3.686, 15.034], [7.378, 3.321, 22.705], [3.874, 5.846, 22.515], [0.378, 5.837, 22.517], [9.02, 9.354, 20.909], [0.376, 3.312, 22.708], [3.874, 7.097, 24.101], [5.622, 0.557, 24.467], [2.123, 9.682, 22.992], [7.438, 9.63, 14.887], [0.374, 8.561, 22.698], [2.127, 5.804, 24.471], [5.626, 4.437, 22.996], [2.307, 6.044, 17.241], [3.912, 2.767, 20.547], [7.767, 0.988, 19.346], [5.624, 9.685, 22.997], [9.128, 4.435, 22.999], [7.195, 2.559, 20.573], [2.065, 3.933, 20.875], [6.849, 3.314, 18.761], [6.98, 3.923, 15.494], [5.607, 4.059, 20.881], [2.122, 2.994, 24.528], [9.35, 2.665, 12.564], [3.875, 3.32, 22.711], [5.66, 8.585, 20.927], [2.133, 6.62, 20.247], [8.736, 6.623, 17.863], [10.419, 6.21, 18.861], [9.123, 0.554, 24.465], [3.875, 8.568, 22.712], [0.374, 0.587, 22.513], [9.221, 6.84, 21.129], [9.103, 3.24, 20.886], [7.373, 5.847, 22.517], [7.313, 6.089, 19.432], [3.84, 7.895, 20.417], [9.125, 2.996, 24.525], [5.623, 5.806, 24.47], [0.469, 8.921, 18.999], [7.375, 1.851, 24.094], [0.406, 7.642, 20.601], [7.374, 8.568, 22.711], [2.123, 0.552, 24.464], [3.874, 1.847, 24.096], [6.236, 1.354, 17.91], [2.433, 1.431, 20.105], [6.961, 2.187, 16.262], [8.507, 4.563, 11.114], [7.352, 5.385, 16.944], [0.816, 9.446, 11.635], [7.665, 6.241, 12.542], [9.532, 0.22, 12.32], [3.514, 7.804, 16.892], [0.697, 7.062, 12.074], [2.839, 7.661, 12.947], [1.908, 10.31, 19.126], [9.682, 8.546, 13.654], [6.155, 10.041, 17.158], [9.267, 9.318, 15.282], [0.443, 1.907, 16.461], [2.237, 10.294, 10.268], [3.488, 9.146, 18.869], [8.1, 8.324, 18.737], [9.425, 7.731, 16.366], [5.39, 1.541, 20.101], [3.264, 1.728, 13.732], [0.961, 3.044, 14.113], [6.202, 6.949, 10.557], [0.123, 0.898, 19.448]]}, "structure_after_r2SCAN": {"cell_angstrom": [10.5, 10.5, 30.0], "elements": "O O O O O O Si O O O O Si O Si O O O O O O Si Si O O O Si O O Si Si O O Si O O O Si Si O O O Si O Si O Si O O O O O Si Si Si O O Si Si O Si O Si O Si O O O Si O O O Si O Hf Hf O O Hf O Hf Hf O O Hf O O Hf O O O O O Hf Hf Hf O O O O O O Hf O Hf O O O Hf O Hf O Hf Hf Hf O O Hf O O O O O O Hf O O O O O O O O Hf O O O Hf Hf O O Hf Hf O O La O O O La La La O Nb O O Nb La La O O O O O O O O", "tags": "0111001010010010101010111001010000101100101101000110011100100100110111011222112211222222211111112221222212221112211111212111122211211221212221111111111111111111111111", "positions_angstrom": [[5.513, 0.102, 5.784], [9.823, 0.581, 10.016], [1.358, 5.156, 10.715], [4.963, 6.163, 12.786], [1.048, 9.253, 6.548], [4.401, 6.578, 8.672], [4.334, 3.368, 9.874], [0.268, 1.223, 5.743], [4.522, 1.89, 10.562], [9.171, 1.807, 7.729], [7.974, 6.078, 5.615], [2.358, 2.907, 13.143], [6.774, 4.021, 6.593], [9.333, 6.546, 8.356], [7.097, 2.643, 10.843], [2.059, 8.61, 8.861], [10.134, 5.095, 12.92], [5.366, 3.629, 8.675], [9.394, 6.487, 9.96], [2.837, 3.448, 9.234], [5.1, 7.658, 9.622], [8.251, 4.642, 6.393], [4.664, 4.353, 11.099], [5.698, 8.417, 12.654], [5.922, 3.851, 13.501], [6.03, 10.327, 8.798], [4.247, 4.987, 6.63], [6.383, 0.142, 10.332], [10.263, 1.562, 8.881], [5.916, 9.255, 15.523], [8.074, 7.434, 7.802], [4.642, 2.486, 6.376], [9.298, 1.867, 6.109], [9.106, 3.44, 5.671], [5.822, 1.152, 12.719], [2.879, 0.58, 6.283], [6.031, 1.537, 11.147], [3.831, 3.17, 16.845], [4.71, 0.629, 8.257], [7.489, 8.835, 5.688], [1.924, 2.643, 11.57], [4.408, 0.924, 6.667], [9.241, 10.32, 16.63], [4.066, 8.479, 12.365], [7.22, 0.104, 7.744], [9.997, 3.645, 13.588], [5.75, 8.758, 8.561], [9.016, 5.047, 7.783], [2.831, 7.26, 6.727], [3.762, 10.111, 12.354], [5.17, 7.852, 15.603], [1.318, 0.357, 6.663], [1.547, 7.996, 7.454], [1.56, 3.672, 10.268], [4.317, 1.66, 17.04], [2.313, 3.345, 16.419], [7.268, 7.373, 6.368], [4.265, 6.544, 7.05], [4.819, 10.268, 14.761], [5.257, 3.793, 7.062], [1.049, 0.831, 8.2], [4.72, 4.587, 12.715], [5.643, 7.14, 6.408], [7.098, 10.354, 6.132], [3.234, 4.251, 13.285], [3.999, 8.266, 10.699], [0.276, 7.023, 7.736], [4.471, 0.608, 13.44], [5.079, 4.101, 16.272], [0.258, 2.999, 9.522], [8.124, 0.929, 5.471], [6.282, 6.94, 12.203], [0.487, 3.386, 18.263], [0.372, 1.609, 23.644], [0.373, 6.864, 23.643], [5.625, 2.762, 24.066], [2.103, 8.964, 20.472], [1.798, 5.014, 18.243], [9.126, 8.013, 24.067], [9.124, 9.448, 22.539], [0.473, 2.454, 19.965], [4.77, 6.407, 18.802], [2.118, 8.011, 24.069], [7.372, 6.865, 23.648], [7.372, 0.359, 22.058], [3.872, 0.359, 22.056], [2.123, 4.198, 22.546], [5.623, 8.013, 24.075], [9.123, 5.571, 24.016], [1.831, -0.114, 16.835], [10.256, 0.202, 14.413], [3.839, 3.83, 18.425], [5.9, 4.936, 18.134], [9.105, 9.93, 18.58], [7.532, 7.52, 20.206], [9.092, 3.571, 14.945], [7.376, 3.086, 22.251], [3.873, 5.61, 22.061], [0.376, 5.602, 22.063], [8.942, 9.216, 20.479], [0.374, 3.076, 22.254], [3.872, 6.861, 23.647], [5.62, 0.321, 24.013], [2.122, 9.446, 22.538], [7.346, 9.307, 14.742], [0.373, 8.326, 22.244], [2.126, 5.569, 24.017], [5.624, 4.202, 22.542], [2.299, 6.157, 16.786], [3.912, 2.579, 20.111], [7.787, 0.862, 18.935], [5.622, 9.45, 22.544], [9.126, 4.2, 22.545], [7.221, 2.412, 20.128], [2.076, 3.692, 20.43], [6.886, 3.156, 18.309], [6.993, 3.76, 15.206], [5.622, 3.828, 20.465], [2.121, 2.758, 24.074], [9.367, 2.679, 12.455], [3.873, 3.084, 22.257], [5.669, 8.524, 20.477], [2.186, 6.393, 19.77], [8.79, 6.426, 17.467], [10.48, 6.035, 18.445], [9.122, 0.319, 24.011], [3.874, 8.333, 22.258], [0.372, 0.352, 22.06], [9.23, 6.734, 20.715], [9.12, 3.111, 20.45], [7.372, 5.612, 22.063], [7.451, 5.84, 19.021], [3.876, 7.729, 19.905], [9.123, 2.761, 24.071], [5.621, 5.571, 24.016], [0.43, 8.76, 18.59], [7.373, 1.615, 23.64], [0.457, 7.396, 20.137], [7.372, 8.333, 22.257], [2.121, 0.316, 24.01], [3.872, 1.611, 23.642], [6.196, 1.208, 17.538], [2.45, 1.215, 19.589], [6.918, 1.966, 15.836], [8.448, 4.528, 11.101], [7.359, 5.293, 16.527], [0.895, 9.434, 11.554], [7.61, 6.185, 12.552], [9.497, 0.197, 12.188], [2.965, 8.006, 15.86], [0.603, 7.102, 11.882], [2.887, 7.825, 13.217], [1.928, 10.072, 18.655], [9.532, 8.472, 13.277], [6.177, 9.837, 16.997], [9.212, 9.127, 15.02], [0.364, 1.728, 16.264], [2.306, 10.327, 10.22], [3.405, 8.866, 18.291], [8.125, 8.117, 18.29], [9.601, 7.549, 15.984], [5.394, 1.374, 19.615], [3.306, 1.711, 13.704], [0.984, 2.985, 14.014], [6.238, 6.974, 10.541], [0.128, 0.789, 18.843]]}, "run_times": ["melt and quench of 2 cells with the learned potential PET-MAD, 64 runs (166 atoms): 2,450 to 6,468 s each on 4 vCPUs (AMD EPYC, Intel Xeon).", "r²SCAN relaxation, 128 runs (166 atoms): 124 to 1,191 s each on 16 vCPUs (AMD EPYC, Intel Xeon).", "HSE06 single point, 4 runs (166 atoms): 526 to 824 s each on 16 vCPUs (AMD EPYC, Intel Xeon)."]}